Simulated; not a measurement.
{"formula": "BaO", "space_group": "P6_3/mmc", "property": "orbital make-up of the electronic states", "method": {"name": "r²SCAN+rVV10, with Löwdin's projections of the states", "program": "our DFT code", "known_error": "In our tests on 61 crystals, our DFT code and VASP agreed within 0.05 eV on a centre and 1 point on a share nine times in ten, but another choice of orbitals often changes a share by 10 to 60% of itself, and typically moves a centre by 0.1 eV, or by 0.3 for an early metal's d and 0.7 for a metal's p."}, "notes": ["Our DFT code projects the states on free atoms' orbitals, made orthogonal by Löwdin's method, and our own script averages over energy, so counts and shares are approximate.", "A shell's centre is the mean energy of the middle 80% of its filled states, over all its element's atoms, and its marks are the means around their 10% and 90% points. Its count includes its share of the bonds, so a formally empty shell has one too.", "What a shell has below the lowest energy that is counted, as in the 2s bands of N, O and F, is left out, so its count can be short.", "Energies are from the valence-band top, and states are counted down to −12 eV, or −17 for Ba 5p. A shell may have gaps between its marks, so its centre is a mean and needn't be a level. Weight in a distant band can pull a mark far out, and the centre too.", "The shares of the highest filled and the lowest empty state are means over any states that are degenerate with them. Those within 0.3 eV can differ, since a flatter band nearby can outweigh that state.", "The empty d shell of Ba is projected on for the shares, and not for the counts.", "The d shell of Ba is wide enough to take in part of the neighbours' states, so its weight in the filled states can be too high.", "These states are calculated without spin–orbit coupling, which would split Ba 5p.", "The remaining notes are on the crystal's structure and ground state.", "The gap in r²SCAN+rVV10 is typically 20 to 30% too narrow, by our tests."], "caution": "Some of these results are doubtful; see the notes after them.", "structure": {"cell": {"a": 4.519, "c": 5.552}, "sites": [["Ba", "2c", "1/3", "2/3", 0.25], ["O", "2d", "1/3", "2/3", 0.75]], "relaxed_in": "r²SCAN+rVV10", "starting_structure": "a calculated one from the Materials Project"}, "values": {"filled_shells": {"Ba 5p": {"electrons_per_atom": 6.0, "centre_eV": -10.96, "lower_mark_eV": -11.6, "upper_mark_eV": -10.3}, "O 2p": {"electrons_per_atom": 5.4, "centre_eV": -1.02, "lower_mark_eV": -1.8, "upper_mark_eV": -0.4}}, "shares_within_0.3_eV_of_the_valence_band_top_percent": {"O 2p": 87, "Ba 5d": 4, "the rest": 9}, "shares_within_0.3_eV_of_the_conduction_band_bottom_percent": {"Ba 5d": 8, "O 2p": 2, "the rest": 89}, "shares_of_the_highest_filled_state_percent": {"O 2p": 91, "the rest": 9}, "shares_of_the_lowest_empty_state_percent": {"Ba 5d": 5, "the rest": 95}}, "ground_state": {"method": "r²SCAN+rVV10", "program": "our DFT code", "energy_above_hull_meV_per_atom": 69, "magnetic_order": "none"}, "notes_on_the_results": {"notes": ["The highest energy at which Ba 5p holds most of the states is −10.33 eV, and the next band begins 8.60 eV above that.", "The rest of the states lies in shells that aren't named, such as most elements' outer s, or in no orbital, as between the atoms. At the conduction-band bottom it is so large that the named shells are a poor description. Most metals' empty p shells aren't projected on, so their neighbours' counts and shares take in part of that weight.", "The remaining notes are on the crystal's structure and ground state.", "The crystal's relaxation began in space group P6_3mc with 4 atoms in the primitive cell, and ended within 0.03 Å of the higher symmetry of space group P6_3/mmc.", "The crystal lies 69 meV per atom above another structure of this formula, a measured one (COD 9008599) in space group Fm-3m."]}, "run_times": {"this_property": ["Our DFT code, r²SCAN+rVV10 single point with density of states, 2 runs (4 atoms, 245 k-points, 1,960-point k-mesh for the density of states): 14 s each on 4 vCPUs (AMD EPYC).", "Of these, the runs added for the analysis of the shells (methods run: r²SCAN+rVV10) used 56 vCPU-seconds.", "Of these, the runs added for the analysis of the band edges (methods run: r²SCAN+rVV10) used 56 vCPU-seconds.", "A calculation may also rest on runs that weren't added for it."]}}